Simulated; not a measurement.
{"property": "adsorption energy", "adsorbate": "HNEt2", "adsorbate_name": "diethylamine", "adsorbate_formula": "C4H11N", "surface": "bare α-Al₂O₃(0001)", "series": ["Adsorption of the secondary amines on bare α-Al₂O₃(0001), changing the alkyl groups", "Adsorption of HNEt2 on bare oxides, changing the oxide", "Adsorption of HNEt2 on α-Al₂O₃(0001), changing how the surface is ended"], "definition": "The energy of the slab with one adsorbate, less those of the relaxed clean slab and the free adsorbate, so that a negative one means binding. It has no zero-point, thermal or spin–orbit term.", "method": "Plane-wave PAW DFT, with a dipole correction and Gaussian smearing of 0.01 eV, extrapolated to none. r²SCAN+rVV10 relaxed the slabs at a cutoff of 570 eV with the Γ point. rev-vdW-DF2, RPBE-D3, HSE06-D3 and ωB97M-V are self-consistent single points on those structures, at 510 eV (570 for ωB97M-V). D3 is the dftd3 library's, with zero damping for RPBE and Becke–Johnson damping for HSE06. The free adsorbate is in a box, at Γ, relaxed from a conformer that the learned potential OrbMol chose. The DFT code's cutoffs are the middle of a smooth edge, and its single points have its search for lower electronic states. The slab's runs have no spin, and that with the adsorbate was tested for a magnetic state.", "slab": "The slab was cut from the bulk crystal, with 4 Al–O₃–Al layers, of which the lowest is held. Its back is bare and relaxed. Its cell has 56 Al and 84 O, and one adsorbate on one side, which is 0.73 per nm².", "search": "The learned potential PET-MAD with D3 and another learned potential proposed poses from 240 starts and 48 further moves. DFT took a few steps in 8 trials, and went on to relax 4. The search was for the whole molecule, and didn't look for its reactions, whose products may lie much lower. Starts were put in contact, so a barrier may lie between the gas and a structure here.", "known_errors": "Against 25 measured energies of small molecules on bare MgO, TiO₂ and ZnO, r²SCAN+rVV10 passed our check. It missed them by 0.12 eV on average (20% of their mean), always binding too strongly, and changes between like cases by 0.08 eV (23%). The other methods' errors in the energies were 9% in rev-vdW-DF2, 17% in RPBE-D3, 24% in HSE06-D3 and 19% in ωB97M-V. In 76 adsorptions of molecules on silicon and, less often, its oxide and nitride, mostly weak ones, the mean differences from our values corrected to CCSD(T) were 8% (0.05 eV) for r²SCAN+rVV10, 10% for rev-vdW-DF2, 12% for ωB97M-V, 15% for RPBE-D3 and 17% for HSE06-D3. In 70 random cases, two searches that were at least as thorough as this one differed by over 0.05 eV in five (by up to 1.2 eV, or about 50%), and in a sixth only one of them found a minimum with the molecule whole. So a lower structure is missed in a few per cent or more. In 25 cases, 1.3 to 2 times the area moved the energy by 0.02 eV on average (1%), and 0.19 at most. In 27 cases on nine crystalline faces, a slab half as thick again moved it by 0.01 eV on average (1%) and 0.08 at most, but on rutile TiO₂(110) the thickness moved it by up to 0.3 eV (12%).", "adsorption_energy_eV": {"r²SCAN+rVV10": -2.29, "rev-vdW-DF2": -2.1, "RPBE-D3": -2.14, "HSE06-D3": -2.4, "ωB97M-V": -2.34}, "agreement": "The 5 functionals agree on the sign. They span 0.30 eV, or 13% of r²SCAN+rVV10's value.", "log10_of_the_desorption_rate_per_s": {"about": "Only an estimate, which takes the binding energy for the barrier. Its prefactor of 1e16 per second is assumed, and could be off by two or three powers of ten. Each 0.1 eV of error in the energy is about another, and r²SCAN+rVV10 mostly binds too strongly, so the true rate is probably higher, and may lie outside the range. A reaction may come first.", "150 °C": {"r²SCAN+rVV10": -11, "range_over_the_functionals": [-13, -9]}, "300 °C": {"r²SCAN+rVV10": -4, "range_over_the_functionals": [-5, -2]}}, "in_r²SCAN+rVV10": {"geometry": {"about": "A bond here is a distance within 0.4 Å of the sum of two covalent radii, or 0.3 Å with H.", "binding": "Its N is bonded to 1 Al of the surface.", "bonds_to_the_surface": {"adsorbate N (which had bonds to 2 C and 1 H) to surface Al (which had bonds to 3 O)": {"ang": [1.97], "bond_index_ICOBI": [0.44]}}, "height_of_its_lowest_N_over_the_outermost_Al_and_O_ang": 2.41, "its_most_changed_bonds_free_and_adsorbed_ang": {"C–N": [[1.455, 1.5], [1.455, 1.493]], "C–H": [[1.105, 1.092], [1.105, 1.096], [1.095, 1.092], [1.093, 1.09]]}, "angles_free_and_adsorbed_deg": {"at its bonded N": [[109.0, 109.0, 113.2], [106.4, 107.0, 112.3]]}, "largest_move_in_the_slab_but_for_H_ang": {"Al": 0.34}, "shortest_distance_to_its_periodic_images_ang": 7.0}, "parts_of_the_energy_eV": {"straining_the_slab": 0.38, "straining_the_adsorbate": 0.15, "joining_the_two_in_those_shapes": -2.82}, "rVV10's_term_within_the_whole_eV": -0.39, "bader_charges_e": {"net_on_the_adsorbate's_atoms": 0.02, "at_its_closest_bonds_before_and_after": {"adsorbate N (which had bonds to 2 C and 1 H)": [-1.04, -1.21], "surface Al (which had bonds to 3 O)": [2.55, 2.57]}}, "dipole_of_the_free_adsorbate_debye": 0.85, "shift_of_the_vacuum_level_on_adsorption_eV": -0.69, "structure": {"about": "In Å, from the slab's nearest atom, with z along the outward normal.", "cell_ang": [[12.576, 0.0, 0.0], [-6.288, 10.891, 0.0], [0.0, 0.0, 28.0]], "adsorbate": ["C -2.25 -0.77 2.55", "C -1.15 0.27 2.71", "N 0.09 -0.11 1.97", "C 1.31 0.57 2.51", "C 1.17 2.08 2.54", "H -2.56 -0.84 1.51", "H -1.91 -1.75 2.89", "H -3.10 -0.48 3.16", "H -1.48 1.23 2.33", "H -0.89 0.39 3.77", "H 0.23 -1.11 2.11", "H 2.14 0.28 1.87", "H 1.49 0.19 3.52", "H 2.13 2.52 2.84", "H 0.91 2.47 1.56", "H 0.42 2.41 3.27"], "nearest_atoms_of_the_slab": ["Al 0.00 0.00 0.00", "O -1.27 -1.04 -0.51", "O -3.86 -1.45 -0.48", "O 2.29 2.04 -0.48", "O -0.27 1.63 -0.50", "O 0.68 4.06 -0.47", "O 1.54 -0.58 -0.50", "O -2.91 0.96 -0.46", "O 4.20 0.10 -0.48", "Al -3.59 -3.12 -0.40", "Al -2.67 -0.52 -1.63", "Al 0.89 2.56 -1.63", "O 0.62 -3.00 -0.46", "Al 2.67 0.51 -1.35", "Al 3.60 3.11 -0.41", "Al -0.90 4.66 -0.39", "O -2.01 -3.69 -0.48", "Al -4.49 1.55 -0.40", "O -2.19 3.58 -0.48", "Al -0.89 -2.57 -1.34", "Al 4.49 -1.56 -0.40", "Al -1.78 2.05 -1.34", "O 3.19 -2.62 -0.47", "O 3.32 4.77 -0.48"]}}, "orbital_levels_from_the_vacuum_eV": {"about": "A thin slab's edges differ from a thick crystal's, and may be those of either face. An empty level within 1.2 eV of the vacuum is left out.", "r²SCAN+rVV10": {"clean_slab_over_the_whole_zone": {"highest_filled": -6.63, "lowest_empty": -1.29}, "free_adsorbate": {"highest_filled": -5.28}, "with_the_adsorbate_on_the_mesh": {"highest_filled": -5.88, "shares_of_those_on_the_adsorbate": [0.01]}}, "HSE06": {"clean_slab_over_the_whole_zone": {"highest_filled": -7.37}, "free_adsorbate": {"highest_filled": -6.04}, "with_the_adsorbate_on_the_mesh": {"highest_filled": -6.64, "shares_of_those_on_the_adsorbate": [0.01]}}}, "runs_below": "They are those on the slab with its adsorbate, and any that ran out of memory. The references' had like inputs, and are left out with their warnings. The first steps were stopped after six on purpose, which the DFT code can call a failure.", "run_times": ["relaxations with a learned potential, and not DFT (156 atoms): 82 s on one shared H100.", "search for poses with the learned potential PET-MAD-S 1.6.0 and D3 (156 atoms): 1,649 s on 16 vCPUs (AMD EPYC).", "r²SCAN+rVV10 first steps from several poses in the DFT code, 2 runs (156 atoms): 403 to 407 s each on 8 vCPUs (AMD EPYC).", "r²SCAN+rVV10 relaxation, 2 runs (156 atoms): 32 to 65 s each on 8 vCPUs (AMD EPYC).", "r²SCAN+rVV10 single point, 2 runs (156 atoms): 86 to 155 s each on 8 vCPUs (AMD EPYC).", "rev-vdW-DF2 and RPBE single points (156 atoms): 38 s on 8 vCPUs (AMD EPYC).", "HSE06 single point (156 atoms): 12 s on one H200.", "ωB97M-V single point (156 atoms): 18 s on one H200."]}